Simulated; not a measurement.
{"property": "core-level binding energies and their shifts (XPS)", "surface": "bare anatase TiO₂(101)", "species": "ClF3 (chlorine trifluoride), after a reaction on the surface. It is split into ClF2 (bonded to the surface's O) and F (bonded to the surface's Ti). Within the adsorbate 1 Cl–F bond opened.", "series": ["Core levels of the products of the adsorption of fluorinating gases on bare anatase TiO₂(101), changing the gas", "Core levels of the products of the adsorption of the compounds MF3 on bare anatase TiO₂(101), changing the central atom M", "Core levels of the products of the adsorption of ClF3 on bare oxides, changing the oxide"], "slab": "The slab was cut from the bulk crystal, with 4 corrugated layers, of which the lowest is held. Its back is bare and relaxed. Here its cell has 96 O, 48 Ti, Cl and 3 F in all, on 1.16 nm², which makes 0.86 of the added species per nm².", "definition": "A binding energy is the energy that takes one electron out of that atom's core shell, with the other electrons relaxed and the nuclei held, as in the main line of an X-ray photoelectron spectrum (XPS). It counts from the clean face's vacuum level, with the substrate's own lines held where they are on the clean face, as spectra are aligned in practice. A measured spectrum counts from the sample's Fermi level, and so lies several eV lower, so it's the distances between the lines here, the substrate's included, that compare with one. A shift is this line less the other, so that a positive one is a higher binding energy. Its initial-state part is the change in the depth of the shell's Kohn–Sham level without a hole, and its final-state part is the rest, which is negative where the hole is better screened. Satellites, multiplets and vibrations are left out.", "method": "Plane-wave PAW DFT in VASP 6.6.1, in r²SCAN, HSE06 and PBEsol, all on that one structure, with a cutoff of 450 eV, real-space projectors, Gaussian smearing of 0.05 eV, the Γ point, and the Coulomb kernel cut off across the vacuum. The PAW files are O, Ti_sv, Cl_GW and F. Each energy is the difference of two self-consistent total energies, with and without the hole (ΔSCF). The hole is spherical and has no spin, and the rest of the core is frozen. The runs have no spin. The electron leaves the slab. Our own classical correction turns the thin slab, with a hole in every cell, into a thick solid with one hole. It treats the hole as a charge in a layered dielectric (after Komsa and Pasquarello, Phys. Rev. Lett. 110, 095505, 2013), whose permittivity is the slab's own answer to a field in r²SCAN. With a hole the bands' fillings are held, with few or no empty bands, so VASP's warnings of too few bands and of their order are expected. The energy is minimised until a step gains under 3 meV, or for at most 16 steps (twice, if those still gain over 30), in PBEsol from the ground state's orbitals, and then in each other functional from the last one's. That aims at the state which grows out of the ground state, though where the hole pulls an empty level down, electrons can drift into it. Charges are Bader's, from critic2, and count the hole's own. They're only a rough guide to a shift, since a hole makes its atom's basin swell, and the border between two atoms of one element moves easily. So a species' gain of Bader electrons overstates what the hole draws from the slab, most of all where its atom is bonded to the surface. A bond here is a distance within about 0.4 Å of the sum of two covalent radii.", "scale": "The calculation gives only differences, so each functional is made to match one measured line of each element, which no shift depends on: Cl 2p3/2 at 207.39 eV in HCl gas (as given by Beach, 1985); F 1s at 694.31 eV in HF gas (as given by Beach, 1985); Ti 2p3/2 at 453.8 eV from the Fermi level in titanium (as given by the X-Ray Data Booklet), with HSE06 made to match r²SCAN on TiCl4 gas instead; O 1s at 539.9 eV in H2O gas (as given by Ozaki et al., 2016). ", "known_errors": "Our lab check was on OH, water and small molecules on oxides, half of them on TiO₂. r²SCAN missed 14 measured shifts between two lines of one element in one sample by 0.30 eV on average, or 11% of their mean size (HSE06 by 0.31 eV and PBEsol by 0.29 eV), and by 1.1 at most, and had the right sign in 14 of the 14 of 0.2 eV or more. It missed 4 distances between lines of unlike elements by 0.34 eV on average, or 0.16% (HSE06 by 0.26 eV and PBEsol by 0.53 eV), and by 0.5 at most. That met our own marks. It had no case like this one, with such a species on this sort of substrate, so these values' errors may be larger. A transition metal's own line in a compound is less sure: r²SCAN missed 6 measured shifts of Ti, Cr, Fe and Co between gases by 0.45 eV on average, or 18% (HSE06 by 0.30 eV). The scale of Ti is set in a metallic crystal, and carries over to other materials less well. On such scales r²SCAN's binding energies of gases were off from measurements by -0.1 to +0.1 eV for Sn, -1.2 to -0.3 eV for Ti, -1.1 to -0.3 eV for Cr, +0.3 to +0.4 eV for Fe and +0.2 to +0.9 eV for Co (at most 0.3%), and no other element was tested. A distance between such a line and another element's has that error too, and shifts between like compounds should be surer. On the molecules by which we chose the PAW files, r²SCAN's shifts differed on average from those of all-electron PySCF, whose whole core relaxes, by 0.09 eV for Cl (3%; 7 molecules; 0.03 eV in the final-state part alone), 0.03 eV for F (3%; 8 molecules; 0.01 eV in the final-state part alone), 0.09 eV for Ti (3%; 3 molecules; 0.10 eV in the final-state part alone) and 0.03 eV for O (2%; 8 molecules; 0.05 eV in the final-state part alone). In tests on a few insulators and semiconductors, a line moved by 0.03 eV on average and 0.16 at most with the holes twice as far apart, at the same coverage (21 holes, in PBEsol); by 0.03 eV on average and 0.10 at most with a thicker slab (9 holes, in PBEsol); by 0.01 eV on average and 0.08 at most with a finer k-mesh (15 holes, in PBEsol); by 0.03 eV on average and 0.13 at most with a cutoff of 600 eV and exact projectors (9 holes, in r²SCAN). Between our thin slabs of one compound, the distance of the substrate's own lines from each other varies by up to about 0.4 eV (0.7 in SrTiO₃). No shift of a surface species from a free molecule was checked against measurements, and such a one also has the error of the face's vacuum level. The lines are for this coverage, and include the field of the species in the other cells. In three PBEsol tests outside metals, a quarter of the coverage moved a line by 0.14 to 0.37 eV, or 14 to 27% of the species' change to the vacuum level. A line also depends on its structure: bonds 0.02 Å shorter moved one molecule's Hf 4f by 0.22 eV.", "substrate": {"about": "Its own lines are of a hole on one atom near the clean slab's middle, which is only 6 Å under its outermost atoms, moved by their initial-state shifts to the mean of that element's atoms there.", "binding_energy_eV": {"Ti 2p3/2": {"r²SCAN": 463.4, "HSE06": 463.7, "PBEsol": 462.98}, "O 1s": {"r²SCAN": 535.58, "HSE06": 535.64, "PBEsol": 535.67}}, "electronic_permittivity_in_the_slab's_middle_in_r²SCAN": 5.4, "change_of_the_vacuum_level_from_the_clean_face's_in_r²SCAN_eV": 0.49}, "lines": [{"line": "Cl 2p3/2", "atom": "Cl1", "which_is": "Cl in ClF2, bonded to 2 F, and to O of the surface", "atoms_like_it_with_itself": 1, "bond_lengths_ang": {"F": [1.64, 1.73], "surface O": [1.8]}, "height_over_the_clean_face's_outermost_heavy_atom_ang": 1.7, "rerun": "So r²SCAN and HSE06 were run again from r²SCAN's own ground state, which stops sooner, with less of that transfer, and those are the values here. Where a transfer is real, the first value may be the better one. PBEsol's correction for the images takes the new dipole too. At first r²SCAN gave 209.43 eV.", "doubt": "Its energy was slow to settle, probably as electrons drifted into a level that the hole pulls down. So every functional's value may include some or all of that transfer, and a measured line may be split, or lie higher. ", "binding_energy_eV": {"r²SCAN": 209.66, "HSE06": 210.21, "PBEsol": 209.35}, "shifts": [{"from": "free ClF3's Cl bonded to 3 F", "eV": {"r²SCAN": -3.13, "HSE06": -2.91, "PBEsol": -3.23}, "initial-state_part_in_r²SCAN_eV": -0.49, "final-state_part_in_r²SCAN_eV": -2.64}], "in_r²SCAN": {"bader_charge_without_and_with_the_hole_e": [1.24, 1.19], "species'_gain_of_bader_electrons_with_the_hole": 0.59, "correction_for_the_hole's_images_already_included_eV": 3.31}}, {"line": "F 1s", "atom": "F2", "which_is": "F, bonded to Ti of the surface", "atoms_like_it_with_itself": 1, "bond_lengths_ang": {"surface Ti": [1.83]}, "height_over_the_clean_face's_outermost_heavy_atom_ang": 1.1, "binding_energy_eV": {"r²SCAN": 689.38, "HSE06": 689.39, "PBEsol": 689.4}, "shifts": [{"from": "free ClF3's F bonded to Cl (the mean of 3 such atoms, at 693.16 eV in r²SCAN, which lie from 692.35 to 694.77)", "eV": {"r²SCAN": -3.78, "HSE06": -3.73, "PBEsol": -3.78}, "initial-state_part_in_r²SCAN_eV": -1.83, "final-state_part_in_r²SCAN_eV": -1.95}], "in_r²SCAN": {"bader_charge_without_and_with_the_hole_e": [-0.63, 0.02], "species'_gain_of_bader_electrons_with_the_hole": 0.29, "correction_for_the_hole's_images_already_included_eV": 3.31}}, {"line": "F 1s", "atom": "F3", "which_is": "F in ClF2, bonded to Cl", "atoms_like_it_with_itself": 1, "bond_lengths_ang": {"Cl": [1.73]}, "height_over_the_clean_face's_outermost_heavy_atom_ang": 3.3, "binding_energy_eV": {"r²SCAN": 689.83, "HSE06": 689.79, "PBEsol": 689.87}, "shifts": [{"from": "free ClF3's F bonded to Cl (the mean of 3 such atoms, at 693.16 eV in r²SCAN, which lie from 692.35 to 694.77)", "eV": {"HSE06": -3.32, "PBEsol": -3.31}, "initial-state_part_in_r²SCAN_eV": -1.21, "final-state_part_in_r²SCAN_eV": -2.13}], "in_r²SCAN": {"bader_charge_without_and_with_the_hole_e": [-0.46, 0.09], "species'_gain_of_bader_electrons_with_the_hole": 0.41, "correction_for_the_hole's_images_already_included_eV": 3.6}}, {"line": "F 1s", "atom": "F4", "which_is": "F in ClF2, bonded to Cl", "atoms_like_it_with_itself": 1, "bond_lengths_ang": {"Cl": [1.64]}, "height_over_the_clean_face's_outermost_heavy_atom_ang": 1.6, "rerun": "So r²SCAN and HSE06 were run again from r²SCAN's own ground state, which stops sooner, with less of that transfer, and those are the values here. Where a transfer is real, the first value may be the better one. PBEsol's correction for the images takes the new dipole too. At first r²SCAN gave 691.96 eV.", "doubt": "Its energy was slow to settle, probably as electrons drifted into a level that the hole pulls down. So every functional's value may include some or all of that transfer, and a measured line may be split, or lie higher. ", "binding_energy_eV": {"r²SCAN": 692.1, "HSE06": 692.34, "PBEsol": 691.88}, "shifts": [{"from": "free ClF3's F bonded to Cl (the mean of 3 such atoms, at 693.16 eV in r²SCAN, which lie from 692.35 to 694.77)", "eV": {"HSE06": -0.77, "PBEsol": -1.29}, "initial-state_part_in_r²SCAN_eV": 1.03, "final-state_part_in_r²SCAN_eV": -2.09}], "in_r²SCAN": {"bader_charge_without_and_with_the_hole_e": [-0.41, 0.1], "species'_gain_of_bader_electrons_with_the_hole": 0.38, "correction_for_the_hole's_images_already_included_eV": 3.37}}, {"line": "Ti 2p3/2", "atom": "Ti5", "which_is": "surface Ti bonded to 5 O, and to F of the species", "atoms_like_it_with_itself": 1, "bond_lengths_ang": {"O": [1.93, 1.95, 1.97, 1.98, 2.03], "species F": [1.83]}, "height_over_the_clean_face's_outermost_heavy_atom_ang": -0.6, "doubt": "Its energy was slow to settle, probably as electrons drifted into a level that the hole pulls down. So every functional's value may include some or all of that transfer, and a measured line may be split, or lie higher. ", "binding_energy_eV": {"r²SCAN": 463.73, "HSE06": 464.08, "PBEsol": 463.28}, "shifts": [{"from": "the substrate's own line", "eV": {"r²SCAN": 0.33, "HSE06": 0.39, "PBEsol": 0.3}, "initial-state_part_in_r²SCAN_eV": 0.17, "final-state_part_in_r²SCAN_eV": 0.16}], "in_r²SCAN": {"bader_charge_without_and_with_the_hole_e": [2.36, 2.15], "correction_for_the_hole's_images_already_included_eV": 3.12}}, {"line": "O 1s", "atom": "O6", "which_is": "surface O bonded to 2 Ti, and to Cl of the species", "atoms_like_it_with_itself": 1, "bond_lengths_ang": {"Ti": [1.96, 2.03], "species Cl": [1.8]}, "height_over_the_clean_face's_outermost_heavy_atom_ang": 0.1, "binding_energy_eV": {"r²SCAN": 536.49, "HSE06": 536.53, "PBEsol": 536.56}, "shifts": [{"from": "the substrate's own line", "eV": {"r²SCAN": 0.91, "HSE06": 0.89, "PBEsol": 0.89}, "initial-state_part_in_r²SCAN_eV": 0.66, "final-state_part_in_r²SCAN_eV": 0.25}], "in_r²SCAN": {"bader_charge_without_and_with_the_hole_e": [-0.98, -0.65], "correction_for_the_hole's_images_already_included_eV": 3.29}}], "agreement_of_the_functionals": {"shifts_whose_sign_they_agree_on": 6, "shifts_whose_sign_they_disagree_on": 0, "their_mean_span": "0.17 eV, or 8% of the shifts' mean size"}, "clean_face's_top_atoms'_binding_energies_in_r²SCAN_eV": ["O bonded to 2 Ti, 0.0 Å deep: 535.58", "Ti bonded to 5 O, 0.9 Å deep: 463.26", "O bonded to 3 Ti, 0.6 Å deep: 535.92", "Ti bonded to 6 O, 1.4 Å deep: 463.46", "O bonded to 3 Ti, 1.4 Å deep: 535.66", "O bonded to 3 Ti, 2.4 Å deep: 536.18"], "structure": {"about": "In Å, with z along the outward normal. The atoms with lines are numbered, and the rest of the species and the slab's nearest atoms follow.", "cell_ang": [[11.325, 0.0, 0.0], [0.0, 10.247, 0.0], [0.0, 0.0, 27.0]], "atoms": ["Cl1 0.00 0.00 0.00", "F2 0.80 -2.26 -0.61", "F3 -0.73 0.10 1.56", "F4 -0.37 1.59 -0.18", "Ti5 0.85 -1.85 -2.39", "O6 0.73 0.03 -1.65", "O 0.84 -3.61 -3.18", "O 2.77 -2.20 -2.45", "Ti 0.81 1.13 -3.27", "O 0.87 -0.70 -3.99", "O -1.10 -2.19 -2.48", "O -1.07 1.49 -3.19", "O 2.71 1.47 -3.14", "O 0.83 -7.29 -2.44", "Ti 2.76 -4.04 -3.19", "Ti -1.09 -4.03 -3.19", "Ti -1.07 -6.80 -2.61", "O -2.92 -0.09 -1.75"]}, "run_times": ["the ground state of a slab in VASP, in PBEsol and then r²SCAN and then HSE06, with its answer to a field (148 atoms): 5,241 s on 16 vCPUs (Intel Xeon).", "a core hole of a slab in VASP, in PBEsol and then r²SCAN and then HSE06, 6 runs (148 atoms): 2,117 to 4,292 s each on 16 vCPUs (AMD EPYC, Intel Xeon).", "a core hole of a slab in VASP, in r²SCAN and then HSE06, 2 runs (148 atoms): 3,333 to 3,509 s each on 16 vCPUs (Intel Xeon)."]}